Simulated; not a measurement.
{"film": "amorphous Sn–Zn oxide (Sn:Zn = 2:1)", "defect": "one H in an oxygen vacancy", "series": "Single H atoms in oxygen vacancies in amorphous Sn–Zn oxide (Sn:Zn = 2:1), from site to site", "method": "Plane-wave PAW DFT in our DFT code, at the one k-point (¼, ¼, ¼) and at the film's own fixed lattice. r²SCAN found the structures, with the middle of a smooth cutoff at 330 eV in the searches and then at 540 eV. HSE06, DD-PBE0 and HISS are single points at those structures, at 510 eV. DD-PBE0 has 1/ε∞ = 0.261 of exact exchange, by the film's calculated ε∞, and HISS is a double range-separated hybrid. An even number of electrons was relaxed without spin, and then tested for a lower magnetic state in r²SCAN, but in the hybrids only at saddles with a narrow gap. \"HSE06, relaxed\" is no single point, but has each structure converged again in HSE06. At each charge DFT relaxed starting structures about the site, and for a full shell that stayed there a learned potential proposed more. The lowest form at the site was taken, which needn't be the lowest in the cell. Where hops were searched, it then settled, step by step, into any lower minimum that it reaches with its electrons kept, either over less than 0.2 eV or, if that minimum is no hop away, by a way no higher than its lowest hop. Values are for the settled form unless they say otherwise. Only forms with the H on metal were searched, and a hydroxyl beside trapped electrons may lie lower, as one did by 1.1 eV in r²SCAN in a cell of amorphous SnO₂. Further electrons count as the defect's if a metal within 4.2 Å of the H has a good share of them, so their trap may be a new bond beside it. Some starts at −1 moved metals, an O or the H by 1 to 3 Å to make room for one, and how fast such a form arises is unknown. The learned potential followed up only the first round of those starts, and only where that gave a new or lower form. A formation energy has the Fermi level at the conduction edge, counts O from ½O₂ and H from ½H₂ at rest, and has Kumagai and Oba's correction for a charge's images. A level (q/q′) is the Fermi level at which those charges tie. Levels are counted from the same method's conduction edge in the perfect cell, with its atoms at rest, so a negative one is in the gap and a positive one in the band. That edge is at Γ, from a 2×2×2 mesh. Electrons that spread over more than a quarter of the atoms are the band's, and give no value. Atoms' shares and charges, lengths and harmonic wavenumbers are r²SCAN's. A free energy adds the ideal gas and three modes for each atom that comes or goes, and no other change in the film's vibrations or edges. To see whether the glass itself had relaxed, each full shell's form was undone, with any missing O put back in the best of up to 25 holes. A form one hop away wasn't, and may include such a gain. It's the end of one of the lowest few hops, and others may end lower. A metal counts as bonded to O and to H within 2.6 and 2.35 Å for Sn and 2.5 and 2.25 Å for Zn. A bond to O is broken or made if it passes that by 0.15 Å on both sides. Coordinates are in Å from the O, the vacant site, the H or the middle of two H.", "film's_making": "The film is modelled by 6 cubic and periodic cells of 152 atoms, with no surface and no hydrogen of their own. They're fully oxidised (Sn at +4, Zn at +2), so no cation dopes them, and they have no carriers. A learned potential cooled each from a melt, at 30 K/ps from 1,900 to 700 K, at no pressure. Its cations began mixed at random, and cells so small can't show whether they would separate. r²SCAN relaxed the cells to zero pressure, though a cube keeps a shear stress, mostly of 1 to 2 GPa, and aged them: it put a vacancy (neutral, and +2) or a proton at each O, or a hydride beside each metal atom, relaxed, undid that and relaxed again, and kept forms that were over 0.04 eV lower with no O–O or metal–metal bond. A wider search can still find lower ones. A sputtered or ALD film isn't made so, and its structure may differ.", "known_errors": "A random sample of defects was repeated, across some tens of amorphous oxides of In or Sn with various other cations. At the same structures, 34 r²SCAN levels differed in VASP by 0.03 eV, and 70 formation energies by 0.05 (root mean squares; 2 and 4% of the gap). From each method's conduction edge, 136 levels lay on average 0.53 eV higher in r²SCAN than in the RPA with G₀W₀'s edge, and 0.38 higher in HSE06 (20 and 14% of G₀W₀'s gap). DD-PBE0's and HISS's differed from the RPA's by 2 and 4% of it (root mean squares), though their gaps are 19 and 23% wider. None of those was a one-electron level, or that of a hydroxyl's own search. The following tests are of the same methods in amorphous In–Ga–Zn oxides, and not in this film. At 34 sites r²SCAN's search was repeated with twice the effort and another seed. Of their 60 forms, 49 kept their energy within 0.05 eV. Seven came out lower, by up to 0.4 eV (about 30% of r²SCAN's gap), and four higher, by up to 0.75. Forms in five compositions were relaxed again in cells eight times as large, in r²SCAN at the lower cutoff and with no new search. Some bare vacancies then gave their electrons to the band, and fell by 0.4 to 1.5 eV (30% of r²SCAN's gap or more), so the small cell can hold forms that a film wouldn't. They were all three neutral ones whose filled level lay within 0.3 eV of the conduction edge, three of 13 from there to 0.7, and seven of nine at +1 within 0.6, but none of 13 deeper forms. With electrons kept at the defect, 39 levels moved by 0.05 eV (root mean square; 4% of that gap), and 81 formation energies by 0.06, but 20 others, in which more than five atoms move over 0.5 Å, by 0.18 (15%). Those tests were made before starts that rearrange the film were added at −1. With about twice the starts, that form's energy then stayed within 0.05 eV at 11 of 16 sites, fell at two, by up to 0.7 eV (about half of r²SCAN's gap), and rose at three, by up to 0.5. In cells eight times as large, 20 forms with two electrons trapped beside one H were relaxed again too. Five of the nine whose filled level lay over r²SCAN's conduction edge or within 0.3 eV of it gave them to the band, but none of 11 deeper ones. With their electrons kept, their levels moved by 0.05 eV (root mean square; 3% of r²SCAN's gap).", "lab_check": "Nothing that this method gives for defects in this film has been checked against measurements. Against six measured amorphous oxides with Sn or Mg, HSE06's gaps were on average 31% too narrow, and HISS's and DD-PBE0's 12 and 15% off (root mean squares). What follows is of the same method in oxides of In, Ga and Zn alone. We found no measured thermodynamic level or formation energy of this defect in an amorphous film, so those and their trends with composition are unchecked. In crystalline ZnO, r²SCAN makes H on an O site a shallow donor, as is observed. Five of hydrogen's harmonic wavenumbers in crystalline ZnO and In₂O₃ were 5.3% from measured ones in r²SCAN (root mean square, with the stretches' anharmonicity taken out), which just misses our bar of 5%. This defect's two were 8% low and 5% high. HSE06's gap of amorphous InGaZnO₄ is 21% under measured ones, and DD-PBE0's and HISS's are 8 to 9% over.", "cell": {"atoms": "Sn38 Zn19 O95", "side_Å": 12.4, "film's_density_g/cm³": 6.33}, "site": "cell 5, site 150 (Sn3), an O that was chosen at random, apart from its cell's others", "that_O_in_the_perfect_film": {"its_metals_(and_how_many_O_each_has)": "Sn at 2.03 Å (6 O), Sn at 2.10 Å (6 O), Sn at 2.20 Å (7 O)", "Bader_charge_e": -1.28, "electron's_potential_energy_over_the_mean_at_O_eV": 0.12, "atoms_within_3.5_Å_xyz": "O 0.00 0.00 0.00; Sn 0.52 -1.57 -1.19; Sn 0.84 1.92 -0.16; Sn -0.39 -0.22 2.16; O 0.26 1.85 1.83; O 1.58 -0.87 1.95; O -2.25 -0.85 1.29; O 1.97 1.21 -1.66; O -1.45 -2.07 -1.43; O -0.76 2.89 -0.83; O 2.77 1.30 0.74; O 0.54 -3.12 0.21; O 2.56 -1.57 -1.07; O 0.65 -0.71 -3.11"}, "cell's_gap_eV": {"r²SCAN": 1.01, "HSE06": 2.07, "DD-PBE0": 2.88, "HISS": 3.04, "HSE06, relaxed": 2.13}, "calculated_static_permittivity_in_the_correction": 14.4, "charges": [{"charge": "+1", "starting_structures": "24, of which 1 went to another place or bonding", "hydrogen_is": "H on metal", "hydrogen": [{"nearest_O_Å": 2.549, "its_metals": "Sn at 1.76 Å (5 O), Sn at 2.31 Å (5 O)", "Bader_charge_e": -0.4}], "from_the_chosen_site_Å": 0.41, "film's_change": {"furthest_move": "Zn by 0.81 Å", "move_over_0.5_Å": "2 Zn", "bonds_broken": "2 Zn–O", "bonds_made": "2 Zn–O"}, "atoms_within_3.5_Å_xyz": "H 0.00 0.00 0.00; Sn 0.43 -1.50 -0.81; Sn 0.80 2.15 0.24; O 1.17 -0.69 2.16; O 1.83 1.31 -1.24; O -2.20 -0.49 1.55; O -1.56 -2.02 -0.98; O 0.04 1.83 2.13; O 0.57 -0.64 -2.75; Sn -0.64 -0.13 2.89; O 2.49 -1.46 -0.65; O -0.86 2.98 -0.43; O 0.53 -3.09 0.60; O 2.68 1.38 1.13; O -1.70 1.20 -2.52", "H's_wavenumbers_cm⁻¹": [1622, 794, 687], "formation_energy_eV": {"r²SCAN": 2.46, "HSE06": 2.42, "DD-PBE0": 2.79, "HISS": 3.04, "HSE06, relaxed": 2.46}, "of_which_the_images'_correction_in_r²SCAN_eV": 0.09, "a_lower_form_one_hop_away": {"hop": "from H on metal to a hydroxyl", "barrier_in_r²SCAN_eV": 1.18, "formation_energy_eV": {"r²SCAN": 2.15, "HSE06": 2.16, "DD-PBE0": 2.57, "HISS": 3.12, "HSE06, relaxed": 2.17}}, "to_add_for_a_free_energy_eV": {"for its O, against 0.2 bar of O₂": {"100 °C": -0.39}, "for its H, against 0.05 bar of H₂": {"100 °C": 0.31}, "note": "Those two gases can't be in equilibrium together. In H₂, water sets a far lower potential for O, which wasn't calculated."}}, {"charge": "0", "starting_structures": "10, of which 4 gave electrons to the conduction band", "hydrogen_is": "H on metal", "hydrogen": [{"nearest_O_Å": 2.619, "its_metals": "Sn at 1.78 Å (5 O), Sn at 2.30 Å (5 O)", "Bader_charge_e": -0.42}], "trapped_electrons": {"of_the_highest_filled_level": "Sn with 4 O has 29% (and gains 0.55 e)"}, "from_the_chosen_site_Å": 0.36, "film's_change": {"furthest_move": "Sn by 1.48 Å", "move_over_0.5_Å": "1 Sn, 6 Zn and 7 O", "bonds_broken": "3 Sn–O and 5 Zn–O", "bonds_made": "3 Sn–O and 8 Zn–O"}, "trapped_electrons'_Kohn–Sham_level_eV": {"r²SCAN": 0.01, "HSE06": -0.46, "DD-PBE0": -1.2, "HISS": -1.01, "HSE06, relaxed": -0.58}, "formation_energy_eV": {"r²SCAN": 5.02, "HSE06": 4.91, "DD-PBE0": 4.95, "HISS": 5.39, "HSE06, relaxed": 4.88}}, {"charge": "−1", "starting_structures": "78, of which 50 gave electrons to the conduction band, 1 trapped their charge elsewhere in the film and 1 went to another place or bonding", "hydrogen_is": "H on metal", "hydrogen": [{"nearest_O_Å": 2.442, "its_metals": "Sn at 1.75 Å (5 O), Sn at 2.33 Å (5 O)", "Bader_charge_e": -0.44}], "trapped_electrons": {"of_the_highest_filled_level": "Sn with 4 O has 31% (and gains 0.96 e)"}, "from_the_chosen_site_Å": 0.6, "film's_change": {"furthest_move": "Sn by 2.05 Å", "move_over_0.5_Å": "1 Sn and 3 Zn", "bonds_broken": "2 Sn–O and 3 Zn–O", "bonds_made": "2 Sn–O and 2 Zn–O"}, "atoms_within_3.5_Å_xyz": "H 0.00 0.00 0.00; Sn 0.21 -1.51 -0.87; Sn 0.52 2.27 0.18; O 0.87 -0.67 2.18; O 1.55 1.43 -1.31; Sn -2.62 0.10 -0.50; O -1.80 -1.73 -1.06; O -0.21 1.86 2.04; O 2.30 -1.44 -0.89; O 0.31 -0.55 -2.81; Sn -0.94 -0.04 2.86; O 2.40 1.50 1.07; O 0.25 -3.04 0.53; O -2.58 -0.65 1.76; O -1.16 3.08 -0.48; O -1.95 1.28 -2.54; Sn 3.43 0.44 -0.50", "H's_wavenumbers_cm⁻¹": [1633, 781, 666], "trapped_electrons'_Kohn–Sham_level_eV": {"r²SCAN": 0.23, "HSE06": -0.21, "DD-PBE0": -0.92, "HISS": -0.63, "HSE06, relaxed": -0.47}, "formation_energy_eV": {"r²SCAN": 5.03, "HSE06": 4.69, "DD-PBE0": 4.39, "HISS": 4.81, "HSE06, relaxed": 4.59}, "of_which_the_images'_correction_in_r²SCAN_eV": 0.05, "to_add_for_a_free_energy_eV": {"for its O, against 0.2 bar of O₂": {"100 °C": -0.39}, "for its H, against 0.05 bar of H₂": {"100 °C": 0.31}, "note": "Those two gases can't be in equilibrium together. In H₂, water sets a far lower potential for O, which wasn't calculated."}}], "level_(+1/−1)_from_the_conduction_edge_eV": {"r²SCAN": 1.29, "HSE06": 1.14, "DD-PBE0": 0.8, "HISS": 0.88, "HSE06, relaxed": 1.07}, "that_level_with_the_lower_forms_one_hop_away_eV": {"r²SCAN": 1.44, "HSE06": 1.27, "DD-PBE0": 0.91, "HISS": 0.84, "HSE06, relaxed": 1.21}, "stable_charge_at_the_conduction_edge,_before_any_hop": {"r²SCAN": "+1", "HSE06": "+1", "DD-PBE0": "+1", "HISS": "+1", "HSE06, relaxed": "+1"}, "those_methods_agree_on_it": true, "formation_energy_of_this_site's_vacancy_with_no_H,_before_any_settling_elsewhere,_by_charge_eV": {"+2": {"r²SCAN": 2.5, "HSE06": 2.59, "DD-PBE0": 3.32, "HISS": 3.66, "HSE06, relaxed": 2.69}, "0": {"r²SCAN": 3.25, "HSE06": 3.11, "DD-PBE0": 3.17, "HISS": 3.69, "HSE06, relaxed": 3.06}}, "energy_of_filling_it_from_H₂,_for_each_H,_with_electrons_at_the_conduction_edge_eV": {"from charge 0 to +1": {"r²SCAN": -0.79, "HSE06": -0.68, "DD-PBE0": -0.38, "HISS": -0.65, "HSE06, relaxed": -0.61}, "from charge +2 to +1": {"r²SCAN": -0.05, "HSE06": -0.17, "DD-PBE0": -0.53, "HISS": -0.62, "HSE06, relaxed": -0.24}}, "notes": ["At charge 0, in r²SCAN, HSE06 and relaxed HSE06, the highest filled level lies over the conduction edge or within 0.6 eV of it, so in a larger cell the band may take its electrons.", "At charge −1, in r²SCAN and HSE06, the highest filled level lies over the conduction edge or within 0.3 eV of it, so in a larger cell the band may take its electrons.", "At charge −1, a start in which the vacancy or its H went to another place or bonding lay 1.4 eV lower in the search.", "At charge −1, the film doesn't go back once the defect is undone, but in r²SCAN stays 0.26 eV over where it began."], "note_on_the_runs": "A run of rough relaxations has up to four, with the time of all and the steps of the longest.", "run_times": ["rough r²SCAN relaxations of a search, in our DFT code, 47 runs (152 atoms): 66 to 1,497 s each on 4 vCPUs (AMD EPYC, AMD EPYC 9755, Intel Xeon).", "relaxations with a learned potential, and not DFT, 2 runs (152 atoms): 8 to 9 s each on one shared H100.", "r²SCAN relaxation and single point, in our DFT code, 5 runs (152 atoms): 181 to 574 s each on 8 vCPUs (AMD EPYC 9755).", "single points in HSE06, DD-PBE0, HISS, with the search for lower states, in our DFT code, 4 runs (152 atoms): 36 to 122 s each on one H100.", "HSE06 relaxation and single point, in our DFT code, 4 runs (152 atoms): 20 to 51 s each on one H100.", "r²SCAN force constants by finite differences, in our DFT code, 3 runs (152 atoms): 245 to 322 s each on 8 vCPUs (AMD EPYC 9755, Intel Xeon).", "the molecule O₂ in each method, in our DFT code (2 atoms): 289 s on 8 vCPUs (AMD EPYC 9755).", "the molecule H₂ in each method, in our DFT code (2 atoms): 115 s on 8 vCPUs (AMD EPYC 9755).", "single points in r²SCAN, HSE06, DD-PBE0, HISS, with the search for lower states, in our DFT code (152 atoms): 100 s on one H100.", "single points in HSE06, with the search for lower states, in our DFT code (152 atoms): 33 s on one H100."]}